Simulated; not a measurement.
{"property": "XPS core-level shifts at a defect", "host": "wurtzite ZnO", "formula": "ZnO", "space_group": "P6_3mc", "defect": "Li on a site of Zn next to an interstitial H", "symbol": "Li_Zn–H_i(0)", "charge": 0, "series": ["Core-level shifts of Li in wurtzite ZnO", "Core-level shifts of the host's atoms around a guest on a site of Zn next to an interstitial H in wurtzite ZnO"], "method": "Every value is calculated by DFT, and not measured, in the plane-wave PAW program VASP 6.6.1. The cell has 140 sites, on a lattice from r²SCAN in our DFT code, with one mean-value k-point, a cutoff of 410 eV, a finer grid for the density than usual and the PAW files H, Li_GW, O and Zn. The start is the lowest state of this charge in an earlier search of many sites, shapes and spins, in r²SCAN and HSE06. Its relaxation is in the meta-GGA r²SCAN, as a closed shell. That state's bonds, charges and core levels are used to choose at most three atoms, within 5.5 Å of the defect. On that structure, r²SCAN, the screened hybrid HSE06 and the GGA PBEsol give each one's binding energy as the difference of two total energies (ΔSCF), without and with a whole core hole. Its electron leaves the cell, the valence electrons relax, and the atoms and the other core electrons are held. The hole has no spin, and there is no spin–orbit coupling. Such an energy holds a constant of the PAW file, so only its shift is given, from a reference in the same supercell. Our own code aligns each cell with the perfect one by its far atoms' core levels, and takes out the potential of a charged defect's images, as Kumagai and Oba's point charges (Phys. Rev. B 89, 195205) in the crystal's calculated static permittivity. Bader charges are from critic2, with the smooth valence density summed in the whole density's basins, so they can differ from all-electron ones. The warm-ups start from neutral atoms' density, which in a charged cell draws a harmless warning from VASP's mixer (BRMIX).", "definitions": "A positive shift is to a higher binding energy. It's that between two peaks of one sample, with one Fermi level, in the limit of few defects. A defect that moves the Fermi level also moves all the peaks together, which isn't counted. A charged defect's own potential is counted, with no screening by free carriers or by a nearby defect of the other sign. The initial-state part is from the Kohn–Sham core level in the ground state, and the screening part is the rest, which is negative where the electrons screen the hole better than at the reference. The final state is the one that an SCF with a closed shell reached, and there are no satellites, widths or intensities. Few atoms lie beside a dilute defect, so a shift doesn't show that its peak could be seen. A small v is a vacancy.", "lab_check": "This method missed its lab check, whose mark was a mean miss of 25%. On 36 shifts of a host's atom with one or two known bonds changed, r²SCAN's mean miss was 0.63 eV, or 56% of the measured shifts' mean size (59% in HSE06 and 52% in PBEsol). Of the 34 that were measured at 0.3 eV or more, it gave 33 the right sign and 1 almost no shift, but it gave the smaller shift of Si–H in silicon the wrong sign. All are lines of O, C, Si, Ge or As, so no metal's line was checked, and none was measured at a lone defect in a bulk crystal. They are of the same bond at a surface, at an interface or in a film, where its strain, screening and charge differ. Our shift was too large in 13 of the 14 where our defect was charged (mostly O–H), and too small in 15 of the 22 where it was neutral. On 6 shifts between two forms of a guest, mostly in heavily doped or implanted samples, r²SCAN's mean miss was 2.55 eV (89%), with every sign right. Most of that miss is from two shifts in SiO₂ between forms of opposite charge, which it made about 2.5 times too large.", "known_error": "In our tests in r²SCAN, a cell about twice as large moved 35 shifts at 16 charged defects by a mean 0.02 eV (1.5% of their mean size) and at most 0.08, and 12 shifts at 6 neutral ones by a mean 0.04 eV (6%) and at most 0.15, at a deep defect in silicon. A cutoff of 600 eV with harder PAW files for the light elements moved 20 shifts by a mean 0.01 eV (0.7%). Like atoms' core levels in the perfect cells differ by up to 0.04 eV, and mostly by under 0.01, so a shift of under 0.1 eV means little. Searching 61 defects again, with three times the random moves, found a lower state at 7 of their 183 stable charges (4%).", "notes": ["H has no core level."], "lines": [{"line": "Li 1s", "atom": "Li1", "which": "the defect's own Li", "neighbours_in_r²SCAN": "4 O at 1.87 to 2.28 Å and 3 Zn at 2.61 Å", "Bader_charge_in_r²SCAN_e": 0.84, "against": "the line of Li_Zn(-1) in the same crystal", "shift_eV": {"r²SCAN": 0.82, "HSE06": 0.83, "PBEsol": 0.76}, "agreement_between_methods": "The three methods agree on the sign. They span 0.07 eV, or 9% of their mean size.", "parts_in_r²SCAN_eV": {"initial_state": 1.0, "screening": -0.18}, "alignment_and_images_included_in_r²SCAN_eV": 0.38, "reference_sites_in_r²SCAN": [{"neighbours": "4 O at 1.97 to 1.98 Å", "Bader_charge_e": 0.86}]}, {"line": "O 1s", "atom": "O3", "which": "an O that is bonded to H, and is on or near a site of its own, 1.0 Å from the nearest part of the defect", "neighbours_in_r²SCAN": "1 H at 0.97 Å and 3 Zn at 2.04 Å", "Bader_charge_in_r²SCAN_e": -1.29, "against": "the line of O in the perfect crystal", "shift_eV": {"r²SCAN": 2.04, "HSE06": 2.11, "PBEsol": 1.82}, "agreement_between_methods": "The three methods agree on the sign. They span 0.29 eV, or 15% of their mean size.", "parts_in_r²SCAN_eV": {"initial_state": 1.27, "screening": 0.77}, "alignment_and_images_included_in_r²SCAN_eV": -0.03, "reference_sites_in_r²SCAN": [{"neighbours": "4 Zn at 1.97 to 1.98 Å", "Bader_charge_e": -1.27}]}, {"line": "Zn 2p", "atom": "Zn13", "which": "the Zn whose bonds the defect changes most, or one of several such, which is on or near a site of its own, 2.6 Å from the nearest part of the defect", "neighbours_in_r²SCAN": "4 O at 1.96 to 2.00 Å and 1 Li at 2.61 Å", "Bader_charge_in_r²SCAN_e": 1.26, "against": "the line of Zn in the perfect crystal", "shift_eV": {"r²SCAN": -0.03, "HSE06": -0.04, "PBEsol": -0.02}, "agreement_between_methods": "The three methods agree that it's within 0.1 eV of zero. They span 0.02 eV.", "parts_in_r²SCAN_eV": {"initial_state": 0.01, "screening": -0.04}, "alignment_and_images_included_in_r²SCAN_eV": -0.03, "reference_sites_in_r²SCAN": [{"neighbours": "4 O at 1.97 to 1.98 Å", "Bader_charge_e": 1.27}]}], "structure_in_r²SCAN": {"shape": "One Li lies 0.87 Å from a 4-fold site of Zn, with 4 O at 1.87 to 2.28 Å, 1 H at 2.03 Å and 3 Zn at 2.61 Å. One H lies between the sites, with 1 O at 0.97 Å. Those two atoms are 2.03 Å apart.", "largest_force_eV_per_Å": 0.03, "triplet_above_the_closed_shell_at_this_structure_and_k_point_eV": 2.08, "nearest_and_most_shifted_atoms": {"columns": "atom, x, y and z (Å from the defect's middle), Bader charge (e), and initial-state shift (eV; Li 1s, O 1s and Zn 2p) from its own site in the perfect crystal, or for one of the defect's own atoms from its reference", "rows": ["Li1 -0.002 -0.009 -1.013 +0.84 +1.00", "H2 0.002 0.009 1.013 +0.61 –", "O3 0.000 -0.001 1.982 -1.29 +1.27", "O4 -1.615 -0.939 -0.795 -1.31 -0.59", "O5 1.612 -0.939 -0.795 -1.31 -0.59", "O6 -0.001 1.854 -0.792 -1.31 -0.58", "O7 0.000 -0.006 -3.293 -1.30 +0.03", "Zn8 -0.001 1.970 2.515 +1.28 +0.28", "Zn9 1.705 -0.995 2.504 +1.28 +0.27", "Zn10 -1.704 -0.994 2.506 +1.28 +0.27", "Zn11 -1.673 -0.970 -2.764 +1.26 +0.00", "Zn12 1.672 -0.971 -2.762 +1.26 +0.00", "Zn13 -0.001 1.926 -2.760 +1.26 +0.01", "Zn14 -1.603 -2.767 -0.162 +1.27 -0.14", "Zn15 1.600 -2.767 -0.161 +1.27 -0.14", "Zn16 -3.192 -0.015 -0.160 +1.27 -0.14"]}, "references": {"Li_Zn(-1)": "One Li lies on a 4-fold site of Zn, with 4 O at 1.97 to 1.98 Å."}, "primitive_cell_Å": ["3.2354 0.0000 0.0000", "-1.6177 2.8020 0.0000", "0.0000 0.0000 5.2115"], "supercell_matrix": [[2, 4, -1], [1, -3, -1], [-4, -3, -1]], "nearest_image_Å": 12.4}, "run_times": ["r²SCAN relaxation in VASP, with core levels and a triplet's single point, 2 runs (140 to 141 atoms): 739 to 802 s each on 16 vCPUs (AMD EPYC).", "r²SCAN relaxation of the perfect cell in VASP, with core levels (140 atoms): 606 s on 16 vCPUs (AMD EPYC).", "r²SCAN single point in VASP, and its Bader charges in critic2, 3 runs (140 to 141 atoms): 378 to 525 s each on 16 vCPUs (AMD EPYC).", "r²SCAN single points without a core hole and with each, in VASP, from a semilocal warm-up, 4 runs (140 to 141 atoms): 457 to 1,891 s each on 16 vCPUs (AMD EPYC, Intel Xeon).", "HSE06 single point without a core hole, in VASP, from a semilocal warm-up, 3 runs (140 to 141 atoms): 999 to 1,458 s each on 16 vCPUs (AMD EPYC, Intel Xeon).", "HSE06 single point with a core hole, in VASP, from a semilocal warm-up, 6 runs (140 to 141 atoms): 1,057 to 1,996 s each on 16 vCPUs (AMD EPYC, Intel Xeon).", "PBEsol single points without a core hole and with each, in VASP, from a semilocal warm-up, 4 runs (140 to 141 atoms): 369 to 573 s each on 16 vCPUs (AMD EPYC).", "PBEsol single point without a core hole, in VASP, from a semilocal warm-up (140 atoms): 241 s on 16 vCPUs (AMD EPYC)."]}